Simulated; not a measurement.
{"formula": "Ca3SnI8", "space_group": "R-3m", "property": "Mössbauer parameters", "of": {"nucleus": "119Sn"}, "method": {"name": "r²SCAN+rVV10", "program": "dft", "known_error": "In our tests its isomer shifts missed 27 measured ones by 0.12 mm/s on average, and its splittings were typically a quarter off, and too large for tin(II)."}, "notes": ["The parameters are for atoms at rest. Velocities are for the γ ray of 23.87 keV. The splitting has the sign of eQVzz, for the excited level's tabulated quadrupole moment Q of −132 mb (Stone, IAEA, INDC(NDS)-0833, 2021).", "The isomer shift is against CaSnO₃ or SnO₂, from the density at the nucleus by a straight line that is fitted to the measured shifts of 27 sites. How well it ranks similar crystals hasn't been tested.", "Spin–orbit coupling is left out, which can move the gradients at and beside Sn and I. In our tests it moved some heavy elements' by next to nothing, and Bi's in Bi₂Se₃ by over half.", "The remaining notes are on the crystal's structure and ground state.", "The gap of a halide in r²SCAN+rVV10 is typically 25 to 35% too narrow, by our tests.", "With spin–orbit coupling a gap in r²SCAN+rVV10 is usually too narrow, so it needn't be nearer the real one than the gap without."], "values": {"sites": {"Sn": {"isomer_shift_mm_per_s": 4.06, "quadrupole_splitting_mm_per_s": -0.05, "Vzz_1e21_V_per_m2": 0.65, "asymmetry": 0, "Vzz_axis": "along c"}}}, "structure": {"cell": {"a": 4.47, "c": 83.996}, "sites": [["Ca", "3a", 0, 0, 0], ["Ca", "6c", 0, 0, 0.083], ["Sn", "3b", 0, 0, 0.5], ["I", "6c", 0, 0, 0.1889], ["I", "6c", 0, 0, 0.2714], ["I", "6c", 0, 0, 0.3544], ["I", "6c", 0, 0, 0.4374]], "relaxed_in": "r²SCAN+rVV10", "starting_structure": "a calculated one, made by putting other elements into a structure from the Materials Project or the Crystallography Open Database and relaxing it with the learned potential PET-OMat"}, "ground_state": {"method": "r²SCAN+rVV10", "program": "dft", "energy_above_hull_meV_per_atom": 1, "magnetic_order": "none"}, "notes_on_the_results": {"notes": ["By Löwdin's projections, Sn's valence shell holds 1.98 s and 1.67 p electrons, of which the p orbital along the axis of Vzz holds 0.55 electrons, and the two across it 0.56 each on average. These counts move charge from anions to cations, so they compare only between sites with like neighbours, and to about 0.03 electron. In our tests an imbalance of under 0.2 electron followed the gradient poorly. In a few test crystals an s electron was worth about +3.6 mm/s of shift, and a p electron −0.4."]}, "run_times": {"this_property": ["r²SCAN+rVV10 single point with electric field gradients (12 atoms, 100 k-points): 42 s on 4 vCPUs (Intel Xeon).", "r²SCAN+rVV10 single point (12 atoms, 100 k-points): 63 s on 4 vCPUs (Intel Xeon).", "Together these used 7.0 vCPU-minutes."]}}